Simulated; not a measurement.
{"what": "The least recoil energy that knocks W off a surface, as in sputtering and in the ion step of plasma atomic layer etching", "surface": "bare W(100)", "kick": "It's given to the W atom, 25° from the outward normal, towards one azimuth that was drawn at random from those with no atom straight ahead.", "series": "Other records change the material, its ending, the modifier, its coverage, the kicked atoms or the angle.", "method": "Born–Oppenheimer molecular dynamics in plane-wave PAW DFT, with r²SCAN in VASP, a cutoff of 400 eV and no dipole correction. It has a shifted 2×2 mesh, Gaussian smearing of 0.2 eV, whose free energy it follows, and the PAW file W.", "search": "The kicked atoms are given one common velocity, and the rest start still, at 0 K. Velocity Verlet moves them on VASP's forces, with no thermostat and a time step that keeps each move under about 0.1 Å. As bonds stretch, the electrons are solved again from spin-polarised starts, and a lower state is taken. A trial near the threshold then goes back to about where that state became the lower. The energy that it still gains is added to the outward motion of the kicked atoms and their ligands. A trial ends once the leading atom has turned back, or has come clear, with whatever it carries, by 2.5 Å more than the covalent radii's sum and at least 4 Å, or by 0.8 Å less once it's over the whole slab and pulled by under 0.2 eV/Å. One that does neither in 1.6 ps or 700 steps, or that nears the slab's next image, counts as not leaving. One that is clear counts as leaving if it has energy to spare. That is its kinetic energy along the normal, less the binding that remains and the numerical drift of the total energy, of which a hot molecule, or one with atoms that weren't kicked, is charged only its rise's share. The binding comes from the slab and the fragment calculated apart, each neutral and as it stands. Kicks are tried until one that takes it off and one that doesn't lie within 6%. That assumes that a stronger kick never does less, which can fail where the atom runs into others or can take them with it. Where that seemed likely, a weaker kick was tried too.", "limits": "This is one site and one direction, and counts only the first flight. What leaves is taken to be neutral, and the electrons stay in their lowest state that was found. Their total spin is free to change, which a real flight may be too quick for, and would then cost more. There are no vibrations, which would spread the threshold, and no spin–orbit coupling, which would lower it for a heavy open-shell atom. It isn't the ion energy at which sputtering begins, since an ion passes on only part of its energy, and that has to be turned outwards.", "check_against_measurements": "Three thresholds in r²SCAN were checked against electron-beam damage. A threshold's largest part is the energy to free an atom, which was checked by 24 elements' cohesive energies, without zero-point or spin–orbit terms. In r²SCAN those are a mean of 0.36 eV (6%) off, and the differences between elements 0.51 eV (25%), of which 94% have the right sign. The three thresholds meet the marks that were set beforehand, but those differences miss theirs, of 20%, so a comparison between elemental solids is rough. W's own cohesive energy is 8.06 eV, 9.4% under the measured one (Kittel, 2005).", "slab": "W₅₆, over 80 Å². The slab was cut from the bulk crystal, with 7 atomic layers. The lowest 2 are held at the bulk's places. Its lattice is r²SCAN+rVV10's, from our DFT code. Its free atoms were relaxed in r²SCAN in VASP, to a largest force of 0.04 eV/Å. The relaxation was local, and in this one cell, so it can miss a reconstruction of the real face.", "threshold_in_r²SCAN": {"eV": 13.2, "between_eV": [13.1, 13.4], "found": "where the spare energy vanishes, by interpolation", "the_W_leaves_just_above_it_as": "W", "ratio_to_the_frozen_removal_energy": 1.69, "note": "After a kick of 13.1 eV, W comes clear, but too slowly along the normal to get away. It then still has 3.7 eV of sideways motion, and wasn't followed further, so it might bounce off, and a kick under this threshold remove it in the end."}, "doubts": ["Some of these results are doubtful; see the notes after them."], "the_kicked_atoms": {"about": "In r²SCAN, before the kick. Bonds are judged by distance, up to 1.25 times the covalent radii's sum, but none is counted between a compound's cations, and only one for an H on a non-metal. Bader's charges scatter by about 0.1 e between like atoms.", "kicked_mass_Da": 183.8, "depth_of_the_W_under_the_highest_atom_Å": 0.0, "bonds_to_the_rest_Å": {"W–W": [2.62, 2.62, 2.62, 2.62, 3.01, 3.16, 3.16, 3.16, 3.16]}, "Bader_charges_e": {"the_kicked_W": -0.13, "mean_of_the_atoms_that_hold_it": {"W": -0.02}}, "the_slab's_moment_μB": 11.38}, "frozen_removal_energy": {"about": "The energy to take the kicked atoms far away with every atom frozen, theirs and the slab's, as single points on the r²SCAN structure. The slab and the free atoms are each neutral, and each the lowest that a few starting spins led to. The other methods start from r²SCAN's electronic states, and only rVV10 has long-range dispersion. Nothing relaxes, so it's more than a desorption energy.", "eV": {"r²SCAN": 7.83, "r²SCAN+rVV10": 8.21, "PBEsol": 9.19, "RPBE": 7.39}, "the_methods": "agree that it costs energy", "spread_eV": 1.8, "spread_%_of_r²SCAN's": 23.0, "moments_in_r²SCAN_μB": {"free W": 6, "the slab that is left": 9.53}, "note": "That is r²SCAN's lowest state of the free atom, but the real one's has 4 unpaired electrons, by ASE's table. The slab that is left has 0.1 μB in PBEsol and 0.0 μB in RPBE."}, "trials_in_r²SCAN": [{"kick_eV": 12.42, "outcome": "the W turned back", "after_fs": 351, "steps_calculated": 94, "highest_rise_Å": 4.0, "drift_of_the_total_energy_%_of_the_kick": 0.4}, {"kick_eV": 13.1, "outcome": "W comes clear, but would fall back", "after_fs": 408, "steps_calculated": 111, "highest_rise_Å": 5.02, "kinetic_energy_along_the_normal_eV": 0.09, "binding_that_remains_eV": 0.14, "spare_eV": -0.12, "drift_of_the_total_energy_%_of_the_kick": 0.5}, {"kick_eV": 13.4, "outcome": "W leaves", "after_fs": 345, "steps_calculated": 99, "highest_rise_Å": 5.17, "kinetic_energy_along_the_normal_eV": 0.39, "binding_that_remains_eV": 0.13, "spare_eV": 0.18, "drift_of_the_total_energy_%_of_the_kick": 0.6}, {"kick_eV": 14.14, "outcome": "W leaves", "after_fs": 270, "steps_calculated": 85, "highest_rise_Å": 5.11, "kinetic_energy_along_the_normal_eV": 1.11, "binding_that_remains_eV": 0.15, "spare_eV": 0.93, "drift_of_the_total_energy_%_of_the_kick": 0.2}, {"kick_eV": 15.53, "outcome": "W leaves", "after_fs": 220, "steps_calculated": 77, "highest_rise_Å": 5.09, "kinetic_energy_along_the_normal_eV": 2.44, "binding_that_remains_eV": 0.14, "spare_eV": 2.23, "drift_of_the_total_energy_%_of_the_kick": 0.4}], "the_slowest_flight_that_left": {"about": "In r²SCAN, after the kick of 13.4 eV. The rise, the kinetic energy and the pull are along the normal, for the centre of mass of the kicked atoms with any ligands that hung on them, less any that have broken away. Their moment is that within the PAW spheres, which hold only part of it.", "columns": ["fs", "rise_Å", "kinetic_energy_eV", "the_cell's_potential_energy_eV", "pull_back_eV_per_Å", "moment_μB"], "rows": [[17.44, 0.58, 9.68, 1.25, 3.44, 1.35], [32.99, 1.05, 8.06, 2.66, 3.23, 2.61], [49.53, 1.51, 6.63, 3.7, 3.06, 3.15], [70.0, 2.02, 5.11, 4.64, 2.92, 3.46], [94.9, 2.55, 3.69, 5.55, 2.37, 3.81], [121.36, 3.03, 2.64, 6.4, 2.05, 4.02], [153.09, 3.51, 1.74, 7.31, 1.7, 4.2], [194.86, 4.0, 1.04, 8.04, 1.11, 4.38], [251.62, 4.52, 0.61, 8.34, 0.56, 4.51], [319.02, 5.01, 0.42, 8.25, 0.26, 4.56]], "hardest_pull_eV_per_Å": 3.47, "at_a_rise_of_Å": 0.74, "as_W_comes_clear": {"angle_from_the_normal_deg": 72, "kinetic_energy_of_its_sideways_motion_eV": 3.82, "kinetic_energy_of_the_slab_eV": 0.96, "largest_move_of_an_atom_of_the_slab_Å": 0.37}}, "least_energy_of_a_particle_that_could_give_the_kick": {"about": "By the kinematics of one elastic head-on collision, from the r²SCAN threshold. They hold only for one direct hit from behind the atom, as by an electron that has crossed a thin foil, and aren't thresholds for a plasma's ions.", "an_ion_eV": {"He": 158.0, "Ne": 37.1, "Ar": 22.5, "Kr": 15.4, "Xe": 13.6}, "an_electron_keV": 669.0}, "tests_of_the_method": {"The frozen removal energy in r²SCAN on a shifted 4×4 mesh": {"eV": 7.84, "difference_eV": 0.01, "difference_%": 0.1}}, "structure": {"about": "In Å, with atoms counted from 0.", "cell": [[8.942, 0.0, 0.0], [0.0, 8.942, 0.0], [0.0, 0.0, 23.5]], "symbols": ["W", "W", "W", "W", "W", "W", "W", "W", "W", "W", "W", "W", "W", "W", "W", "W", "W", "W", "W", "W", "W", "W", "W", "W", "W", "W", "W", "W", "W", "W", "W", "W", "W", "W", "W", "W", "W", "W", "W", "W", "W", "W", "W", "W", "W", "W", "W", "W", "W", "W", "W", "W", "W", "W", "W", "W"], "positions": [[0.0, 2.235, 2.0], [2.235, 4.471, 2.0], [0.0, 6.706, 2.0], [2.235, 0.0, 2.0], [4.471, 2.235, 2.0], [6.706, 4.471, 2.0], [4.471, 6.706, 2.0], [6.706, 0.0, 2.0], [0.0, 0.0, 3.581], [2.235, 2.235, 3.581], [0.0, 4.471, 3.581], [2.235, 6.706, 3.581], [4.471, 0.0, 3.581], [6.706, 2.235, 3.581], [4.471, 4.471, 3.581], [6.706, 6.706, 3.581], [0.0, 6.706, 5.141], [2.235, 0.0, 5.141], [0.0, 2.235, 5.141], [2.235, 4.471, 5.141], [4.471, 6.706, 5.141], [6.706, 0.0, 5.141], [4.471, 2.235, 5.141], [6.706, 4.471, 5.141], [0.0, 4.471, 6.735], [2.235, 6.706, 6.735], [0.0, 0.0, 6.735], [2.235, 2.235, 6.735], [4.471, 4.471, 6.735], [6.706, 6.706, 6.735], [4.471, 0.0, 6.735], [6.706, 2.235, 6.735], [0.0, 2.235, 8.266], [2.235, 4.471, 8.266], [0.0, 6.706, 8.266], [2.235, 0.0, 8.266], [4.471, 2.235, 8.266], [6.706, 4.471, 8.266], [4.471, 6.706, 8.266], [6.706, 0.0, 8.266], [0.0, 0.0, 9.914], [2.235, 2.235, 9.914], [0.0, 4.471, 9.915], [2.235, 6.706, 9.914], [4.471, 0.0, 9.914], [6.706, 2.235, 9.915], [4.471, 4.471, 9.914], [6.706, 6.706, 9.915], [0.0, 6.707, 11.273], [2.237, 0.0, 11.273], [0.0, 2.236, 11.273], [2.237, 4.47, 11.273], [4.47, 6.707, 11.273], [6.707, 0.0, 11.273], [4.47, 2.236, 11.273], [6.706, 4.47, 11.273]], "held_atoms": [0, 1, 2, 3, 4, 5, 6, 7, 8, 9, 10, 11, 12, 13, 14, 15], "kicked_atoms": [48], "direction_of_the_kick": [0.111, -0.408, 0.906], "moves_of_over_0.2_Å_by_the_end_of_the_trial_at_13.4_eV": {"W 48": [1.88, -6.44, 5.17], "W 49": [-0.07, 0.27, 0.24], "W 50": [0.27, 0.01, 0.15], "W 53": [-0.01, 0.25, 0.13]}}, "notes_on_the_results": {"doubts": ["r²SCAN gives this metal's slab magnetic moments, which the real one probably lacks."]}, "run_times": ["r²SCAN relaxation in VASP (56 atoms): 2,707 s on 32 vCPUs (AMD EPYC).", "single point in VASP (r²SCAN), 8 runs (55 to 56 atoms): 654 to 3,950 s each on 32 vCPUs (AMD EPYC, Intel Xeon).", "single points of a free atom or molecule in VASP, in several spin states (r²SCAN) (1 atoms): 588 s on 16 vCPUs (AMD EPYC).", "a leg of a r²SCAN trajectory in VASP, 17 runs (56 atoms): 2,164 to 9,053 s each on 32 vCPUs (AMD EPYC, Intel Xeon).", "single points in VASP (r²SCAN, r²SCAN+rVV10, PBEsol, RPBE), 2 runs (55 to 56 atoms): 1,165 to 1,433 s each on 32 vCPUs (Intel Xeon).", "single points of a free atom or molecule in VASP, in several spin states (r²SCAN, r²SCAN+rVV10, PBEsol, RPBE) (1 atoms): 1,094 s on 16 vCPUs (AMD EPYC).", "r²SCAN single point in VASP, with Bader's charges by critic2 (56 atoms): 2,350 s on 32 vCPUs (AMD EPYC)."]}